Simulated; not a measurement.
{"series": "H that leaves one passivated site, to end in a nearby bond (at H114, a dangling bond on Si, backed by two Si and one O) in a stack of Al₂O₃ on Si(001), by the charge", "what_changes": "the charge", "about": "These values are gathered from the members' own records, and the series may have further members that aren't given here. A pair of members is compared in the methods that have both. The methods disagree on it if two put it in opposite orders, each by more than any stated margin, and it's otherwise too close to tell if one is within that margin. Signs are counted likewise. A percentage is null where the mean size is within the margin. Agreement between methods doesn't show that they're right.", "quantities": [{"quantity": "the reverse barrier, in eV", "methods_and_checks": [{"for": ["no added charge"], "about": "Plane-wave PAW DFT, with waves that fade out about a cutoff of 510 eV and end at 561, the one k-point (¼, ¼, ¼) and 0.01 eV of Gaussian smearing. A learned potential proposed each route, and r²SCAN and HSE06 each relaxed its ends and its elastic band, unless a member's note says otherwise. The other hybrids are single points on HSE06's path, and the other functionals on r²SCAN's. Each member has its own lowest route, so the partner atoms can differ, as well as what the series changes. A route has a start and an end. Each is this route's own local minimum, with the reactants or the products side by side, and their lowest form can lie well under it. Against 10 measured activation energies of H₂'s reaction with dangling bonds and of the H's loss, with zero-point terms, HSE06 was 0.35 eV off on average (16% of their size). That missed our marks, but beat predicting no change between like cases. The others' mean misses were: HISS 0.36 eV (17%), r²SCAN 0.39 eV (18%). At the Si and Ge of a channel, its barriers counted from H₂ in the gas were on average 0.33 eV too low (21%), and its energies to free an H atom 0.48 eV too high (18%). Some of the measured barriers count from H₂ dissolved in the oxide, which could move that first error by 0.1 eV (6%) either way. Those are all in Si, SiGe, SiC or SiO₂, and no other material's, passivant's or step's energy was checked. On Al₂O₃ on Si(001): The disorder of so small a cell leaves a built-in field of about 0.7 V/nm in the film, in HSE06, which shifts its levels with depth."}, {"for": ["+1"], "about": "Plane-wave PAW DFT, with waves that fade out about a cutoff of 510 eV and end at 561, the one k-point (¼, ¼, ¼) and 0.01 eV of Gaussian smearing. A learned potential proposed each route, and r²SCAN and HSE06 each relaxed its ends and its elastic band, unless a member's note says otherwise. The other hybrids are single points on HSE06's path, and the other functionals on r²SCAN's. Each member has its own lowest route, so the partner atoms can differ, as well as what the series changes. A route has a start and an end. Each is this route's own local minimum, with the reactants or the products side by side, and their lowest form can lie well under it. Against 10 measured activation energies of H₂'s reaction with dangling bonds and of the H's loss, with zero-point terms, HSE06 was 0.35 eV off on average (16% of their size). That missed our marks, but beat predicting no change between like cases. The others' mean misses were: HISS 0.36 eV (17%), r²SCAN 0.39 eV (18%). At the Si and Ge of a channel, its barriers counted from H₂ in the gas were on average 0.33 eV too low (21%), and its energies to free an H atom 0.48 eV too high (18%). Some of the measured barriers count from H₂ dissolved in the oxide, which could move that first error by 0.1 eV (6%) either way. Those are all in Si, SiGe, SiC or SiO₂, and no other material's, passivant's or step's energy was checked. For Al₂O₃ on Si(001), the HSE06 barrier for holes from Si into amorphous Al₂O₃, as a mean over its interfaces, is 0.44 eV (14%) under the median of 4 laboratories' measurements, which span 0.8 eV. For Al₂O₃ on Si(001), the HSE06 barrier for electrons from the valence edge of Si into amorphous Al₂O₃, as a mean over its interfaces, is 0.74 eV (22%) under the median of 2 laboratories' measurements. On Al₂O₃ on Si(001): The disorder of so small a cell leaves a built-in field of about 0.7 V/nm in the film, in HSE06, which shifts its levels with depth."}], "members": [{"member": "no added charge", "note": "It breaks Si92–Si100 and Si103–H256. It forms Si92–H256 and Si100–H256. In r²SCAN the path passes a well of at least 0.24 eV, so it is more than one step, and only one of its tops was climbed.", "HSE06": 0.78, "HISS": 0.85, "r²SCAN": 0.8, "RPBE": 0.74}, {"member": "+1", "note": "It breaks Si92–Si100 and Si103–H256. It forms Si92–H256 and Si100–H256.", "HSE06": 0.73, "HISS": 0.84, "r²SCAN": 0.73}], "agreement": {"margin": 0.05, "all methods": {"on_each_member's_sign": {"agree": 2, "disagree": 0}, "on_each_pair's_order": {"agree": 0, "disagree": 0, "too_close_to_tell": 1}}, "HISS against HSE06": {"on_each_member's_sign": {"agree": 2, "disagree": 0}, "on_each_pair's_order": {"agree": 0, "disagree": 0, "too_close_to_tell": 1}, "mean_difference": 0.09, "mean_absolute_difference_as_percent_of_the_mean_size": 11.9, "mean_absolute_difference_in_changes_between_members_as_percent_of_their_mean_size": 80.0}, "r²SCAN against HSE06": {"on_each_member's_sign": {"agree": 2, "disagree": 0}, "on_each_pair's_order": {"agree": 0, "disagree": 0, "too_close_to_tell": 1}, "mean_difference": 0.01, "mean_absolute_difference_as_percent_of_the_mean_size": 1.3, "mean_absolute_difference_in_changes_between_members_as_percent_of_their_mean_size": 40.0}}}, {"quantity": "the top's height over the separated reactants, with the site neutral, any molecule in the gas and any carrier at the band edge of Si, in eV", "methods_and_checks": [{"for": ["no added charge"], "about": "Plane-wave PAW DFT, with waves that fade out about a cutoff of 510 eV and end at 561, the one k-point (¼, ¼, ¼) and 0.01 eV of Gaussian smearing. A learned potential proposed each route, and r²SCAN and HSE06 each relaxed its ends and its elastic band, unless a member's note says otherwise. The other hybrids are single points on HSE06's path, and the other functionals on r²SCAN's. Each member has its own lowest route, so the partner atoms can differ, as well as what the series changes. A route has a start and an end. Each is this route's own local minimum, with the reactants or the products side by side, and their lowest form can lie well under it. Against 10 measured activation energies of H₂'s reaction with dangling bonds and of the H's loss, with zero-point terms, HSE06 was 0.35 eV off on average (16% of their size). That missed our marks, but beat predicting no change between like cases. The others' mean misses were: HISS 0.36 eV (17%), r²SCAN 0.39 eV (18%). At the Si and Ge of a channel, its barriers counted from H₂ in the gas were on average 0.33 eV too low (21%), and its energies to free an H atom 0.48 eV too high (18%). Some of the measured barriers count from H₂ dissolved in the oxide, which could move that first error by 0.1 eV (6%) either way. Those are all in Si, SiGe, SiC or SiO₂, and no other material's, passivant's or step's energy was checked. On Al₂O₃ on Si(001): The disorder of so small a cell leaves a built-in field of about 0.7 V/nm in the film, in HSE06, which shifts its levels with depth."}, {"for": ["+1"], "about": "Plane-wave PAW DFT, with waves that fade out about a cutoff of 510 eV and end at 561, the one k-point (¼, ¼, ¼) and 0.01 eV of Gaussian smearing. A learned potential proposed each route, and r²SCAN and HSE06 each relaxed its ends and its elastic band, unless a member's note says otherwise. The other hybrids are single points on HSE06's path, and the other functionals on r²SCAN's. Each member has its own lowest route, so the partner atoms can differ, as well as what the series changes. A route has a start and an end. Each is this route's own local minimum, with the reactants or the products side by side, and their lowest form can lie well under it. Against 10 measured activation energies of H₂'s reaction with dangling bonds and of the H's loss, with zero-point terms, HSE06 was 0.35 eV off on average (16% of their size). That missed our marks, but beat predicting no change between like cases. The others' mean misses were: HISS 0.36 eV (17%), r²SCAN 0.39 eV (18%). At the Si and Ge of a channel, its barriers counted from H₂ in the gas were on average 0.33 eV too low (21%), and its energies to free an H atom 0.48 eV too high (18%). Some of the measured barriers count from H₂ dissolved in the oxide, which could move that first error by 0.1 eV (6%) either way. Those are all in Si, SiGe, SiC or SiO₂, and no other material's, passivant's or step's energy was checked. For Al₂O₃ on Si(001), the HSE06 barrier for holes from Si into amorphous Al₂O₃, as a mean over its interfaces, is 0.44 eV (14%) under the median of 4 laboratories' measurements, which span 0.8 eV. For Al₂O₃ on Si(001), the HSE06 barrier for electrons from the valence edge of Si into amorphous Al₂O₃, as a mean over its interfaces, is 0.74 eV (22%) under the median of 2 laboratories' measurements. On Al₂O₃ on Si(001): The disorder of so small a cell leaves a built-in field of about 0.7 V/nm in the film, in HSE06, which shifts its levels with depth."}], "members": [{"member": "no added charge", "note": "It breaks Si92–Si100 and Si103–H256. It forms Si92–H256 and Si100–H256. In r²SCAN the path passes a well of at least 0.24 eV, so it is more than one step, and only one of its tops was climbed.", "HSE06": 2.92, "HISS": 3.2, "r²SCAN": 2.85, "RPBE": 2.65}, {"member": "+1", "note": "It breaks Si92–Si100 and Si103–H256. It forms Si92–H256 and Si100–H256.", "HSE06": 2.21, "HISS": 2.23, "r²SCAN": 2.33}], "agreement": {"margin": 0.05, "all methods": {"on_each_member's_sign": {"agree": 2, "disagree": 0}, "on_each_pair's_order": {"agree": 1, "disagree": 0}}, "HISS against HSE06": {"on_each_member's_sign": {"agree": 2, "disagree": 0}, "on_each_pair's_order": {"agree": 1, "disagree": 0}, "mean_difference": 0.15, "mean_absolute_difference_as_percent_of_the_mean_size": 5.8, "mean_absolute_difference_in_changes_between_members_as_percent_of_their_mean_size": 36.6}, "r²SCAN against HSE06": {"on_each_member's_sign": {"agree": 2, "disagree": 0}, "on_each_pair's_order": {"agree": 1, "disagree": 0}, "mean_difference": 0.025, "mean_absolute_difference_as_percent_of_the_mean_size": 3.7, "mean_absolute_difference_in_changes_between_members_as_percent_of_their_mean_size": 26.8}}}]}